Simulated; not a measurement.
{"material": "amorphous Ge₁₈Sn₁₀Se₇₂", "family": "selector and phase-change alloys", "design": {"base": "Se", "second": "Sn", "second_percent": 10, "third": "Ge", "third_percent": 18, "fourth": null, "fourth_percent": 0}, "nominal_atomic_percent": {"Ge": 18.0, "Se": 72.0, "Sn": 10.0}, "method": "One cell of this glass, which learned potentials quenched from the melt and DFT then relaxed. One cell's values scatter about the glass's. The melts were cooled under a load, which was chosen to bring six trial glasses near their measured densities. So fast a quench leaves more disorder than a real glass has, and the composition may really crystallise or unmix. VASP then calculated the cells in r²SCAN+rVV10 at one k-point, without spin. A cell counts as relaxed if no force is over 0.15 eV/Å. A learned potential proposes how the ions follow a strain or a field, and directions in which it slides are pinned. That can leave one cell's modulus a fifth too high. The moduli are Voigt's averages, an upper bound. Neighbours are counted within 0.4 Å of the sum of their covalent radii but not across four-membered rings, and their means are over the atoms. The mean bond length averages each kind of bond's median. The formation energy is from the elements' crystals and molecules, whose runs had their own cutoff and k-meshes, with no correction. The electrons' responses are plain r²SCAN's. The spectrum is of independent electrons on a finer mesh, with the empty bands raised by HSE06's shift. Tauc's line is fitted where α is 100,000 to 400,000 per cm. The index is at 1550 nm, from that spectrum alone. The index leaves out the defects' absorption, below the Tauc gap or under 0.25 eV in r²SCAN. A nearly gapless cell's index can be a fifth from the others'.", "check_against_measurements": {"summary": "Against measurements on chalcogenide films and glasses, this method's mean error, and its root-mean-square error in a change, were: density 3% low and 4% (32 cases, and 1 with no value); Young's modulus 14% low and 20% (32 cases); index 7% high and 11% (18 cases); dielectric constant κ 4% high and 24% (8 cases, and 2 with no value); Tauc gap 22% low and 29% (27 cases). Over amorphous materials of all sorts, they were 1% high and 2% for 50 bond lengths, and 1% high and 13% for 53 coordination numbers. Between like materials the Tauc gap did no better than predicting no change. There were too few cases to judge dielectric constant κ. No formation energy or thermal conductivity was compared.", "properties": {"density": {"bar": "met", "least_change_taken_as_resolved": "10%"}, "Young's modulus": {"bar": "missed, with an error in a change of 20%, against a bar of 13% and 44% for predicting no change", "least_change_taken_as_resolved": "22%"}, "refractive index": {"bar": "missed, with an error in a change of 11%, against a bar of 3.5% and 22% for predicting no change", "least_change_taken_as_resolved": "13%"}, "mean bond length": {"bar": "missed, with an error in a change of 2.7% among films, against a bar of 2% and 22% for predicting no change", "least_change_taken_as_resolved": "4%"}, "mean coordination number": {"bar": "missed, with an error in a change of 13% (15% among films), against a bar of 10% and 69% for predicting no change", "least_change_taken_as_resolved": "17%"}}, "failed": {"Tauc gap, between like materials": "an error in a change of 29%, against a bar of 9% and 24% for predicting no change"}}, "atoms_in_the_cell": {"Ge": 18, "Se": 72, "Sn": 10}, "density_g_per_cm3": 4.257, "youngs_modulus_gpa": 14.461, "mean_coordination": 2.6, "mean_bond_length_angstrom": 2.435, "formation_energy_ev_per_atom": -0.194, "bulk_modulus_gpa": 11.411, "shear_modulus_gpa": 5.61, "failures": [], "structure_from_the_learned_potential": {"cubic_cell_side_angstrom": 14.619, "positions_angstrom": {"Ge": [[10.671, 3.999, 2.893], [5.391, 14.488, 2.111], [4.929, 2.791, 0.0], [12.066, 10.753, 0.466], [9.932, 10.821, 12.886], [4.805, 0.901, 8.062], [3.939, 7.376, 10.737], [5.358, 5.706, 13.619], [2.025, 9.479, 4.953], [13.514, 2.28, 4.554], [5.199, 8.139, 4.403], [10.342, 0.574, 3.67], [3.169, 6.89, 7.143], [13.883, 2.741, 11.981], [7.099, 7.544, 1.669], [2.403, 9.924, 11.628], [9.73, 13.026, 5.78], [13.831, 8.771, 2.8]], "Se": [[2.884, 5.87, 9.262], [6.551, 5.348, 7.891], [10.868, 2.875, 8.513], [2.136, 13.453, 12.493], [4.305, 2.318, 9.89], [0.106, 10.546, 4.106], [5.668, 13.446, 10.56], [3.223, 4.957, 5.787], [9.559, 12.082, 10.921], [12.026, 7.846, 7.667], [11.332, 11.453, 6.324], [1.151, 13.945, 4.204], [14.011, 1.851, 6.816], [12.73, 0.459, 3.192], [10.235, 12.229, 0.162], [5.046, 0.87, 13.211], [8.275, 9.164, 13.157], [3.181, 11.484, 13.25], [1.297, 13.12, 8.48], [13.588, 12.703, 8.143], [6.863, 4.169, 0.014], [3.549, 11.07, 5.836], [5.531, 4.361, 6.046], [7.205, 9.387, 9.122], [3.386, 4.337, 13.681], [7.643, 9.815, 2.144], [5.762, 14.028, 4.394], [13.701, 6.816, 4.108], [9.462, 13.04, 3.383], [10.069, 6.646, 7.158], [7.868, 12.326, 7.023], [9.195, 2.21, 2.361], [11.142, 9.288, 9.274], [11.547, 2.426, 12.398], [9.98, 6.253, 3.043], [9.165, 6.63, 0.863], [10.92, 6.424, 11.186], [0.277, 2.124, 14.017], [3.479, 1.528, 6.236], [5.232, 7.729, 0.216], [5.993, 6.358, 11.394], [12.844, 6.104, 12.518], [12.168, 4.05, 1.048], [7.943, 3.308, 11.444], [0.32, 8.52, 0.687], [7.47, 14.046, 1.064], [4.475, 13.212, 8.544], [1.004, 6.225, 0.549], [11.918, 9.547, 13.04], [14.219, 11.758, 0.604], [6.449, 10.166, 4.163], [3.796, 12.811, 1.536], [10.241, 0.728, 6.002], [6.437, 10.631, 13.076], [2.554, 7.771, 12.624], [0.148, 1.454, 10.187], [4.514, 2.084, 2.217], [11.626, 9.585, 2.454], [5.149, 8.132, 6.782], [0.789, 3.113, 3.386], [6.446, 6.319, 3.585], [7.085, 1.286, 7.6], [1.252, 8.224, 6.816], [12.389, 13.551, 12.228], [8.886, 8.247, 5.899], [3.915, 9.591, 9.828], [11.766, 3.838, 4.994], [14.319, 4.933, 11.157], [10.428, 0.694, 9.277], [3.095, 8.191, 3.289], [7.3, 0.462, 13.527], [0.178, 10.36, 11.028]], "Sn": [[6.633, 3.174, 9.266], [14.509, 12.268, 12.704], [12.504, 1.302, 0.316], [7.089, 11.31, 10.7], [3.485, 12.892, 4.065], [12.813, 14.448, 9.85], [10.305, 3.975, 10.759], [14.216, 5.09, 2.315], [1.359, 0.208, 6.58], [9.286, 10.212, 7.6]]}}, "structure_relaxed_by_dft": {"cubic_cell_side_angstrom": 14.723, "positions_angstrom": {"Ge": [[10.842, 4.231, 2.888], [4.953, 14.011, 1.74], [4.993, 2.618, 14.308], [12.131, 10.743, 0.408], [9.927, 10.691, 12.971], [4.899, 0.847, 8.457], [3.903, 7.365, 10.817], [5.281, 5.67, 13.746], [2.052, 9.577, 5.127], [13.684, 2.373, 4.552], [5.273, 8.28, 4.6], [10.446, 0.783, 3.666], [3.193, 6.84, 7.17], [14.051, 2.831, 12.145], [6.924, 7.613, 1.717], [2.383, 9.961, 11.672], [9.771, 13.226, 5.609], [14.022, 8.834, 2.845]], "Se": [[2.992, 5.807, 9.29], [6.636, 5.339, 8.117], [10.942, 2.917, 8.545], [2.255, 13.455, 12.841], [4.318, 2.397, 10.182], [0.128, 10.597, 4.218], [5.426, 13.097, 10.905], [3.344, 4.776, 6.001], [9.487, 12.172, 11.172], [12.457, 8.631, 7.779], [11.371, 11.591, 5.917], [1.168, 14.163, 4.358], [14.19, 2.018, 6.832], [12.829, 0.598, 3.132], [10.117, 11.992, 0.228], [5.929, 1.204, 12.648], [8.413, 8.858, 12.967], [3.127, 11.353, 13.447], [1.161, 13.293, 8.598], [13.558, 13.004, 8.235], [6.709, 4.178, 0.212], [3.429, 11.216, 6.16], [5.713, 4.424, 6.202], [7.364, 9.497, 8.912], [3.377, 4.222, 13.55], [6.843, 9.997, 2.008], [5.641, 14.154, 4.021], [13.761, 6.861, 4.112], [9.333, 13.501, 3.228], [10.809, 7.016, 7.319], [7.962, 12.51, 6.934], [9.337, 2.464, 2.399], [11.259, 9.938, 9.324], [11.699, 2.697, 12.463], [9.977, 6.408, 3.137], [9.141, 6.926, 0.993], [11.494, 6.574, 10.786], [0.233, 1.979, 14.156], [3.736, 1.279, 6.445], [5.019, 7.652, 0.273], [5.967, 6.354, 11.529], [13.1, 6.286, 12.495], [12.34, 4.278, 1.02], [8.227, 3.623, 11.667], [0.413, 8.532, 0.738], [6.541, 13.201, 0.188], [4.433, 13.273, 8.796], [1.337, 6.331, 0.803], [12.022, 9.566, 13.06], [14.25, 11.805, 0.589], [6.736, 10.149, 4.342], [3.331, 12.261, 1.849], [10.388, 0.811, 6.002], [6.434, 10.135, 12.935], [2.374, 7.765, 12.598], [0.127, 1.553, 10.289], [3.875, 1.39, 1.263], [11.809, 9.578, 2.42], [5.145, 8.156, 6.957], [0.868, 3.186, 3.384], [6.431, 6.428, 3.693], [7.213, 1.196, 8.172], [1.253, 8.148, 6.854], [12.493, 13.699, 12.411], [9.269, 8.274, 6.028], [3.895, 9.565, 9.872], [11.952, 3.961, 4.979], [0.055, 5.016, 11.507], [10.487, 0.804, 9.456], [3.217, 8.418, 3.427], [7.533, 0.49, 14.248], [0.222, 10.608, 11.013]], "Sn": [[6.711, 3.256, 9.62], [14.639, 12.41, 12.829], [12.488, 1.476, 0.334], [7.136, 11.188, 10.705], [3.414, 12.939, 4.296], [12.871, 14.674, 10.051], [10.525, 4.202, 10.723], [14.428, 5.181, 2.339], [1.393, 0.309, 6.726], [9.469, 10.451, 7.489]]}}, "run_times": ["melt and quench on a learned NEP in LAMMPS, and an anneal on PET-MAD-S 1.6, 6 runs (100 atoms): 1,417 to 1,509 s each on 4 vCPUs (AMD EPYC).", "r²SCAN+rVV10 relaxation in VASP, 6 runs (100 atoms): 482 to 1,721 s each on 16 vCPUs (AMD EPYC).", "r²SCAN response to a field in VASP, 4 runs (100 atoms): 2,446 to 4,049 s each on 16 vCPUs (AMD EPYC, Intel Xeon).", "r²SCAN+rVV10 force constants in VASP, 4 runs (100 atoms): 535 to 815 s each on 16 vCPUs (AMD EPYC).", "r²SCAN+rVV10 elastic constants in VASP, 6 runs (100 atoms): 649 to 1,700 s each on 16 vCPUs (AMD EPYC, Intel Xeon).", "HSE06 levels in VASP, 4 runs (100 atoms): 171 to 247 s each on 16 vCPUs (AMD EPYC).", "r²SCAN optical spectrum in VASP, 4 runs (100 atoms): 463 to 686 s each on 16 vCPUs (AMD EPYC, Intel Xeon)."]}